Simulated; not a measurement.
{"material": "amorphous In₅₁Sn₂₄Si₁₄Ga₁₁ oxide", "family": "amorphous oxide semiconductors", "design": {"base": "In", "second": "Ga", "second_percent": 11, "third": "Sn", "third_percent": 24, "fourth": "Si", "fourth_percent": 14}, "nominal_atomic_percent": {"Ga": 4.09, "In": 18.96, "O": 62.83, "Si": 5.2, "Sn": 8.92}, "method": "One cell of this glass, which learned potentials quenched from the melt and DFT then relaxed. One cell's values scatter about the glass's. Springs kept the hot anions from pairing. So fast a quench leaves more disorder than a real glass has, and the composition may really crystallise or unmix. VASP then calculated the cells in r²SCAN+rVV10 at one k-point, without spin. A cell counts as relaxed if no force is over 0.15 eV/Å. A learned potential proposes how the ions follow a strain or a field, and directions in which it slides are pinned. That can leave one cell's modulus a fifth too high. The moduli are Voigt's averages, an upper bound. Neighbours are counted within 1.32 times the cation's usual distance to its three nearest anions, and their means are over the cations. The mean bond length averages each kind of bond's median. The formation energy is from the elements' crystals and molecules, whose runs had their own cutoff and k-meshes, with no correction. The electrons' responses are plain r²SCAN's. ε∞ is from our DFT code, by perturbation theory on a 3×3×3 mesh, with the cells as VASP had relaxed them. The ions' part of κ is VASP's, with Born charges from a finite field at one k-point. The spectrum is VASP's, of independent electrons on a 3×3×3 mesh, with the empty bands raised by HSE06's shift. Tauc's line is fitted where α is 30,000 to 200,000 per cm, and no gap is given where it ends well below the cells' lowest transitions. The index is at 633 nm, from our DFT code's ε∞, with that spectrum's dispersion.", "check_against_measurements": {"summary": "Against measurements on dense films and bulk glasses of oxides and oxynitrides, this method's mean error, and its root-mean-square error in a change, were: density 1% low and 5% (45 cases); Young's modulus 18% low and 21% (29 cases); index 1% high and 3% (34 cases); dielectric constant κ 3% low and 37% (76 cases); Tauc gap 13% low and 23% (31 cases, and 1 with no value). Over amorphous materials of all sorts, they were 1% high and 2% for 50 bond lengths, and 1% high and 13% for 53 coordination numbers. No formation energy or thermal conductivity was compared. Those cases had ε∞ from VASP's finite field at one k-point, so the index and κ with our DFT code's ε∞ haven't been compared with measurements.", "properties": {"density": {"bar": "met", "least_change_taken_as_resolved": "12%"}, "Young's modulus": {"bar": "missed, with an error in a change of 21% (23% among films), against a bar of 11% and 64% for predicting no change", "least_change_taken_as_resolved": "26%"}, "refractive index": {"bar": "missed, with an error in a change of 4.1% among films, against a bar of 3.5% and 19% for predicting no change", "least_change_taken_as_resolved": "7%"}, "dielectric constant κ": {"bar": "missed, with an error in a change of 37% (45% among films), against a bar of 15% and 90% for predicting no change", "least_change_taken_as_resolved": "57%"}, "mean bond length": {"bar": "missed, with an error in a change of 2.7% among films, against a bar of 2% and 22% for predicting no change", "least_change_taken_as_resolved": "4%"}, "mean coordination number": {"bar": "missed, with an error in a change of 13% (15% among films), against a bar of 10% and 69% for predicting no change", "least_change_taken_as_resolved": "17%"}}}, "atoms_in_the_cell": {"Ga": 4, "In": 18, "O": 61, "Si": 5, "Sn": 9}, "density_g_per_cm3": 6.041, "youngs_modulus_gpa": 109.682, "mean_coordination": 5.444, "mean_bond_length_angstrom": 2.061, "formation_energy_ev_per_atom": -1.992, "static_dielectric_constant": 14.463, "refractive_index": 2.016, "bulk_modulus_gpa": 107.372, "shear_modulus_gpa": 41.241, "electronic_dielectric_constant": 3.903, "hse06_gap_between_levels_at_gamma_ev": 2.69, "failures": [], "structure_from_the_learned_potential": {"cubic_cell_side_angstrom": 10.788, "positions_angstrom": {"Ga": [[3.884, 1.015, 10.232], [3.652, 6.849, 4.366], [1.975, 0.52, 7.812], [5.769, 9.896, 9.0]], "In": [[2.826, 8.498, 10.103], [5.167, 2.144, 7.357], [3.09, 9.645, 2.624], [9.19, 5.44, 7.069], [9.094, 10.692, 9.72], [0.429, 8.285, 8.208], [8.227, 7.613, 10.059], [2.908, 5.556, 1.701], [6.005, 7.163, 7.73], [4.749, 1.972, 2.524], [9.987, 4.021, 4.231], [0.876, 3.659, 6.672], [7.363, 4.592, 2.259], [5.609, 7.22, 1.324], [5.299, 9.619, 5.589], [8.958, 1.515, 1.88], [0.356, 7.244, 4.367], [9.398, 1.555, 7.168]], "O": [[10.702, 4.807, 8.301], [8.271, 0.244, 5.908], [0.94, 5.602, 0.835], [6.492, 9.055, 3.738], [5.894, 3.575, 9.083], [10.534, 0.742, 0.551], [9.282, 7.462, 7.853], [9.95, 10.148, 7.771], [7.916, 3.107, 0.909], [4.512, 3.958, 6.327], [3.949, 6.898, 0.068], [2.366, 10.761, 6.104], [7.964, 5.233, 4.447], [5.506, 5.047, 1.198], [4.368, 9.969, 10.201], [8.934, 2.291, 3.803], [6.98, 2.83, 6.312], [9.572, 3.408, 6.273], [6.798, 8.715, 0.543], [0.712, 3.046, 10.304], [5.501, 6.325, 4.7], [0.661, 1.741, 7.482], [9.187, 8.056, 4.956], [9.286, 6.104, 0.098], [4.043, 7.586, 2.631], [9.912, 8.911, 10.429], [7.611, 0.472, 0.385], [6.894, 8.238, 6.109], [2.046, 6.277, 3.519], [3.038, 6.164, 5.982], [2.921, 1.224, 3.401], [9.035, 10.137, 2.371], [4.403, 5.886, 8.186], [1.313, 9.407, 3.844], [2.379, 1.089, 0.446], [9.651, 4.849, 2.363], [1.046, 8.365, 6.143], [1.721, 9.797, 8.847], [2.446, 4.275, 7.848], [7.516, 9.248, 8.707], [4.814, 10.556, 2.12], [3.465, 1.438, 8.447], [6.081, 0.897, 8.778], [5.104, 2.015, 0.434], [1.192, 3.139, 4.566], [7.379, 6.714, 2.342], [6.87, 1.061, 2.861], [6.111, 3.333, 3.721], [3.114, 4.456, 10.568], [0.823, 2.394, 2.141], [8.634, 1.815, 9.07], [3.173, 3.633, 2.696], [7.128, 5.565, 6.988], [10.375, 7.41, 2.272], [4.907, 8.976, 7.622], [3.501, 8.759, 4.931], [10.688, 5.561, 5.509], [1.751, 9.091, 1.109], [5.439, 0.852, 5.532], [1.606, 6.952, 9.242], [6.454, 6.565, 9.69]], "Si": [[2.028, 2.589, 3.272], [1.001, 1.89, 0.561], [10.233, 5.996, 1.371], [3.559, 5.117, 7.035], [2.003, 9.421, 5.358]], "Sn": [[7.221, 1.596, 4.741], [6.284, 4.547, 5.423], [6.811, 10.065, 1.982], [4.953, 5.103, 10.019], [1.328, 4.897, 9.683], [10.612, 9.315, 1.496], [6.9, 2.192, 10.187], [8.625, 9.114, 6.677], [7.402, 7.291, 4.246]]}}, "structure_relaxed_by_dft": {"cubic_cell_side_angstrom": 10.759, "positions_angstrom": {"Ga": [[3.892, 1.022, 10.217], [3.64, 6.849, 4.336], [1.963, 0.527, 7.794], [5.761, 9.867, 8.983]], "In": [[2.831, 8.462, 10.065], [5.147, 2.144, 7.336], [3.09, 9.672, 2.592], [9.154, 5.42, 7.063], [9.104, 10.657, 9.698], [0.439, 8.246, 8.165], [8.213, 7.585, 10.029], [2.905, 5.511, 1.687], [5.975, 7.143, 7.722], [4.746, 1.985, 2.5], [9.953, 4.0, 4.229], [0.867, 3.657, 6.661], [7.343, 4.588, 2.242], [5.587, 7.214, 1.314], [5.265, 9.596, 5.575], [8.956, 1.511, 1.895], [0.349, 7.212, 4.352], [9.361, 1.551, 7.138]], "O": [[10.655, 4.778, 8.296], [8.21, 0.227, 5.905], [0.938, 5.588, 0.822], [6.483, 9.053, 3.725], [5.899, 3.57, 9.046], [10.525, 0.715, 0.552], [9.254, 7.436, 7.833], [9.939, 10.123, 7.738], [7.915, 3.103, 0.914], [4.489, 3.951, 6.296], [3.922, 6.857, 0.075], [2.343, 10.756, 6.074], [7.947, 5.226, 4.436], [5.467, 5.028, 1.223], [4.359, 9.937, 10.187], [8.929, 2.252, 3.828], [6.959, 2.822, 6.302], [9.529, 3.401, 6.259], [6.781, 8.7, 0.517], [0.708, 3.03, 10.29], [5.484, 6.313, 4.674], [0.646, 1.747, 7.48], [9.162, 8.041, 4.94], [9.228, 6.051, 0.102], [4.052, 7.636, 2.627], [9.896, 8.865, 10.42], [7.612, 0.468, 0.376], [6.862, 8.213, 6.094], [2.047, 6.269, 3.482], [3.026, 6.166, 5.964], [2.914, 1.192, 3.402], [9.022, 10.101, 2.386], [4.388, 5.866, 8.172], [1.283, 9.412, 3.8], [2.399, 1.094, 0.49], [9.633, 4.815, 2.363], [1.025, 8.353, 6.104], [1.72, 9.765, 8.824], [2.44, 4.26, 7.834], [7.507, 9.219, 8.669], [4.82, 10.567, 2.08], [3.45, 1.454, 8.434], [6.065, 0.901, 8.754], [5.115, 2.049, 0.422], [1.198, 3.122, 4.576], [7.366, 6.71, 2.323], [6.871, 1.073, 2.843], [6.093, 3.33, 3.709], [3.108, 4.403, 10.532], [0.801, 2.369, 2.158], [8.63, 1.814, 9.047], [3.158, 3.598, 2.683], [7.097, 5.554, 6.971], [10.337, 7.373, 2.267], [4.864, 8.953, 7.612], [3.467, 8.751, 4.912], [10.666, 5.543, 5.504], [1.758, 9.066, 1.091], [5.396, 0.86, 5.511], [1.612, 6.916, 9.198], [6.436, 6.533, 9.68]], "Si": [[2.019, 2.557, 3.282], [1.003, 1.874, 0.572], [10.198, 5.963, 1.363], [3.541, 5.111, 7.013], [1.971, 9.421, 5.317]], "Sn": [[7.19, 1.582, 4.732], [6.266, 4.537, 5.406], [6.804, 10.046, 1.966], [4.943, 5.067, 10.002], [1.325, 4.873, 9.653], [10.603, 9.279, 1.515], [6.917, 2.196, 10.151], [8.594, 9.085, 6.662], [7.38, 7.283, 4.23]]}}, "run_times": ["r²SCAN response to a field in our DFT code, 4 runs (97 to 102 atoms): 28 to 33 s each on one H100."]}